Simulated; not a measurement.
{"series": "Loss of I from CIZ3 as a radical, in the gas", "what_changes": "the ligand Z, which stays", "about": "These values are gathered from the members' own records, and the series may have further members that aren't given here. A pair of members is compared in the methods that have both. The methods disagree on it if two put it in opposite orders, each by more than any stated margin, and it's otherwise too close to tell if one is within that margin. Signs are counted likewise. A percentage is null where the mean size is within the margin. Agreement between methods doesn't show that they're right.", "quantities": [{"quantity": "the reaction's enthalpy at 298 K, in kJ/mol", "methods_and_checks": ["Single points, in Gaussian bases, on PBE0-D3(BJ) structures, with shared vibrational and spin–orbit terms. CCSD(T) is in a triple-zeta basis, with MP2's correction to quadruple zeta. A member may never have been made. The check that follows covers only the members that are marked as within it. On 36 measured main-group bond enthalpies (nearly all to H, halogens or alkyls, and none of them to Ga or In), ωB97M-V is off by a mean of 10 kJ/mol (3.1%), and passes the marks that were set beforehand."], "members": [{"member": "CH3I (Z = H)", "note": "It's within the check.", "ωB97M-V": 225.7, "PBE0-D3(BJ)": 231.3, "r²SCAN-D4": 215.7, "ωB97M(2)": 235.6, "CCSD(T)": 231.2}, {"member": "CF3I (Z = F)", "note": "It's within the check.", "ωB97M-V": 218.0, "PBE0-D3(BJ)": 212.8, "r²SCAN-D4": 209.2, "ωB97M(2)": 222.7, "CCSD(T)": 220.4}, {"member": "CI4 (Z = I)", "note": "It's within the check.", "ωB97M-V": 146.5, "PBE0-D3(BJ)": 142.8, "r²SCAN-D4": 128.2, "ωB97M(2)": 162.1, "CCSD(T)": 158.9}], "agreement": {"margin": 4.0, "all methods": {"on_each_member's_sign": {"agree": 3, "disagree": 0}, "on_each_pair's_order": {"agree": 3, "disagree": 0}}, "PBE0-D3(BJ) against ωB97M-V": {"on_each_member's_sign": {"agree": 3, "disagree": 0}, "on_each_pair's_order": {"agree": 3, "disagree": 0}, "mean_difference": -1.1, "mean_absolute_difference_as_percent_of_the_mean_size": 2.5, "mean_absolute_difference_in_changes_between_members_as_percent_of_their_mean_size": 13.6}, "r²SCAN-D4 against ωB97M-V": {"on_each_member's_sign": {"agree": 3, "disagree": 0}, "on_each_pair's_order": {"agree": 3, "disagree": 0}, "mean_difference": -12.4, "mean_absolute_difference_as_percent_of_the_mean_size": 6.3, "mean_absolute_difference_in_changes_between_members_as_percent_of_their_mean_size": 12.0}, "ωB97M(2) against ωB97M-V": {"on_each_member's_sign": {"agree": 3, "disagree": 0}, "on_each_pair's_order": {"agree": 3, "disagree": 0}, "mean_difference": 10.1, "mean_absolute_difference_as_percent_of_the_mean_size": 5.1, "mean_absolute_difference_in_changes_between_members_as_percent_of_their_mean_size": 13.8}, "CCSD(T) against ωB97M-V": {"on_each_member's_sign": {"agree": 3, "disagree": 0}, "on_each_pair's_order": {"agree": 3, "disagree": 0}, "mean_difference": 6.77, "mean_absolute_difference_as_percent_of_the_mean_size": 3.4, "mean_absolute_difference_in_changes_between_members_as_percent_of_their_mean_size": 12.6}}}, {"quantity": "the length of the bond that breaks, in Å", "methods_and_checks": ["Relaxed in PBE0-D3(BJ), in the DFT code. On 33 measured gas-phase bond lengths, PBE0-D3(BJ) is off by a mean of 0.009 Å (0.5%), and passes the marks that were set beforehand."], "members": [{"member": "CH3I (Z = H)", "PBE0-D3(BJ)": 2.129}, {"member": "CF3I (Z = F)", "PBE0-D3(BJ)": 2.147}, {"member": "CI4 (Z = I)", "PBE0-D3(BJ)": 2.149}]}]}